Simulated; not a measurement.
{"formula": "InN", "space_group": "P6_3mc", "property": "a calculation that gave no result", "of": {"calculation": "a search for hops corrected by DFT", "settings": {"ion": "N", "by": "vacancy", "directions": 1}}, "method": {"name": "a search for hops corrected by DFT, for the crystal as relaxed in r²SCAN", "program": "UPET 0.3.1, and the DFT code"}, "caution": "The crystal's structure or ground state is in some doubt; see the notes after the results.", "structure": {"cell": {"a": 3.548, "c": 5.722}, "sites": [["In", "2b", "1/3", "2/3", 0], ["N", "2b", "1/3", "2/3", 0.3794]], "relaxed_in": "r²SCAN", "starting_structure": "a measured one from the Crystallography Open Database"}, "ground_state": {"method": "r²SCAN", "program": "dft", "energy_above_hull_meV_per_atom": 0, "magnetic_order": "none"}, "notes_on_the_results": {"notes": ["No barrier is given for N by vacancies, since DFT didn't settle the saddle in 10 steps from the learned potential's structure. The search ran in the learned potential PET-MAD, in a supercell of 48 atoms that repeats every 9.1 Å, with the crystal's lattice held. The vacancy is made by removing N³⁻, against a uniform background charge. The crystal's gap is too narrow to tell whether the vacancy keeps that charge, or passes some of it to the bands. Energies are counted from the vacancy's lowest form, and the potential's values, in the same supercell, are in brackets. Those come from structures that the potential relaxed and DFT didn't. The hop calculated in r²SCAN is one of 3.55 Å along a, with its saddle at 1.55 eV (2.92). DFT's steps broke off before they had settled the saddle at 1.55 eV, so that energy is only the last step's, and is no result. The potential's own energies, on structures that it relaxed and DFT didn't, give 2.92 eV in this supercell. Taken as they stand, DFT's give a path in the ab plane at 1.55 eV. That figure comes from a run that broke down, so it is no result. In the supercell the potential has 2.92 eV for the saddle that limits its own easiest path, and on the same structures, with no atom moved, a second potential, PET-OMat, has 2.27 eV.", "The remaining notes are on the crystal's structure and ground state.", "In r²SCAN, a gap as narrow as this crystal's is often half the real one, or less."]}, "run_times": {"this_calculation": ["The learned potential PET-MAD, relaxations and nudged elastic bands for a vacancy's hops (47 atoms, at least 3 paths, minima and saddles relaxed again with 191 atoms): 2.4 min on 16 vCPUs (AMD EPYC).", "The learned potential PET-MAD, finite-difference Hessian to precondition DFT's steps, 2 runs (47 atoms): 27 to 30 s each on 4 vCPUs (AMD EPYC).", "r²SCAN single point, 16 runs (47 atoms, 80 k-points, charged cell): 32 s to 3.1 min each on 16 vCPUs, summing to 26 min.", "Together these used 7.6 vCPU-hours."]}}